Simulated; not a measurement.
{"formula": "BaC2", "space_group": "I4/mmm", "property": "Seebeck coefficient against doping and temperature", "of": {"carriers": "holes"}, "method": {"name": "Boltzmann equation at a constant relaxation time, on HSE06's bands with spin–orbit coupling, as our own script fitted them to its levels and r²SCAN's", "program": "The DFT code and BoltzTraP2 26.3.1", "known_error": "In our only tests with gaps over 1 eV in r²SCAN, on three oxides and TiCoSb, whose gaps reach 2.2 eV, it fell short of all 14 measured coefficients, typically by a third."}, "notes": ["BoltzTraP2 interpolated the bands from 516 k-points that symmetry leaves distinct, and misses further points near the edges by about 1 meV.", "Each mass is that of one parabolic band with as many holes and the same conductivity or Seebeck coefficient.", "While one sign of carrier conducts, the coefficient depends on how the relaxation time changes with energy, and not on its length. The second set of values has scattering in proportion to the density of states, which in doped crystals missed measurements by more, nearly always falling short, and sometimes had the wrong sign.", "Doping only moves the Fermi level in the static crystal's bands, which is crude at 10²¹ per cm³. Phonon drag and polarons are left out, and whether the crystal can be so doped or so heated isn't calculated.", "The remaining notes are on the crystal's structure and ground state.", "A real form can lie above another if it is made at high pressure or temperature. DFT can also misrank two forms, as r²SCAN puts rutile above anatase, and hcp Co above bcc.", "The gap in r²SCAN is typically 20 to 30% too narrow, by our tests."], "caution": "Some of these results are doubtful; see the notes after them.", "structure": {"cell": {"a": 4.378, "c": 7.243}, "sites": [["Ba", "2a", 0, 0, 0], ["C", "4e", 0, 0, 0.4134]], "relaxed_in": "r²SCAN", "starting_structure": "a calculated one from the Materials Project"}, "values": {"net_doping_per_cm3": [1e+18, 1e+19, 1e+20, 1e+21], "seebeck_coefficient_microvolt_per_K": {"300 K": [823, 625, 426, 224], "600 K": [854, 656, 457, 256], "900 K": [868, 670, 471, 270]}, "seebeck_coefficient_with_scattering_by_density_of_states_microvolt_per_K": {"300 K": [854, 655, 457, 257], "600 K": [884, 686, 487, 286], "900 K": [894, 696, 497, 295]}, "seebeck_coefficient_by_axis_microvolt_per_K": {"a": {"300 K": [813, 614, 416, 216], "600 K": [856, 658, 460, 260], "900 K": [881, 683, 484, 285]}, "c": {"300 K": [824, 626, 427, 225], "600 K": [854, 656, 457, 256], "900 K": [868, 669, 470, 270]}}, "conductivity_over_relaxation_time_1e18_per_ohm_m_s": {"300 K": [0.019, 0.19, 1.9, 19], "600 K": [0.018, 0.18, 1.8, 18], "900 K": [0.017, 0.17, 1.7, 17]}, "conductivity_over_relaxation_time_by_axis_1e18_per_ohm_m_s": {"a": {"300 K": [0.0017, 0.017, 0.17, 1.7], "600 K": [0.0016, 0.016, 0.16, 1.5], "900 K": [0.0015, 0.015, 0.15, 1.5]}, "c": {"300 K": [0.054, 0.54, 5.4, 54], "600 K": [0.051, 0.51, 5.1, 50], "900 K": [0.048, 0.48, 4.8, 47]}}, "fermi_level_below_the_valence_band_top_eV": {"300 K": [-0.2, -0.14, -0.08, -0.01], "600 K": [-0.43, -0.31, -0.19, -0.06], "900 K": [-0.66, -0.49, -0.31, -0.12]}, "conductivity_mass_in_electron_masses": {"300 K": [1.5, 1.5, 1.5, 1.5], "600 K": [1.6, 1.6, 1.6, 1.6], "900 K": [1.7, 1.7, 1.7, 1.7]}, "seebeck_mass_in_electron_masses": {"300 K": [13, 13, 13, 12], "600 K": [8.2, 8.2, 8.1, 7.7], "900 K": [6.1, 6.1, 6.0, 5.8]}, "highest_power_factor_over_relaxation_time_1e10_W_per_m_K2_s": {"300 K": 96, "600 K": 120, "900 K": 120}, "doping_at_that_power_factor_per_cm3": {"300 K": 1e+21, "600 K": 1e+21, "900 K": 1e+21}, "seebeck_coefficient_at_that_power_factor_microvolt_per_K": {"300 K": 224, "600 K": 256, "900 K": 270}, "gap_of_these_bands_eV": 2.87}, "ground_state": {"method": "r²SCAN", "program": "dft", "energy_above_hull_meV_per_atom": 51, "magnetic_order": "none"}, "notes_on_the_results": {"notes": ["The bands are r²SCAN's, corrected by a fit to HSE06's own levels at 60 k-points. Near the edges the fit misses a point that is left out of it by about 4 meV, on average.", "The bands have a gap of 2.87 eV, against a gap of 1.94 eV in r²SCAN with spin–orbit coupling.", "Within 0.3 eV of their top, the valence bands have maxima at the zone-boundary point k = (0.5, 0, 0.5) (4 valleys). Here k is in the reciprocal axes of the conventional cell. Valleys with a barrier of under 15 meV between them count as one.", "The values without an axis are for grains of all orientations side by side. It can conduct under 5% as well in the plane of a and b as it does at best, so the coefficient there is of little use.", "The highest power factor is sought among the dopings of 10¹⁷ to 10²¹ per cm³ that give the coefficient the carriers' own sign, and leave the Fermi level within 0.5 eV of the gap. At 300, 600 and 900 K it is still rising at one of those limits.", "The remaining notes are on the crystal's structure and ground state.", "Another structure of this formula, one from the Materials Project in space group C2/c, lies 6 meV per atom below the crystal."]}, "run_times": {"this_property": ["r²SCAN+SOC single point with band energies, 4 runs (3 atoms, 128 k-points): from 4 s (bands at 4 k-points) to 10 s (bands at 66 k-points) on 4 vCPUs, summing to 27 s.", "r²SCAN+SOC single point with band energies, 2 runs (3 atoms, 128 k-points): 8 s (bands at 262 k-points) and 14 s (bands at 239 k-points) on 16 vCPUs (Intel Xeon).", "Gaussian-process model of a hybrid's correction to the bands, 3 runs: 2 s each on 4 vCPUs (AMD EPYC), summing to 6 s.", "HSE06+SOC single point with band energies, 2 runs (3 atoms, 75 k-points, light settings): 15 s (bands at 20 k-points) and 25 s (bands at 28 k-points) on 16 vCPUs (Intel Xeon).", "BoltzTraP2, band interpolation and Boltzmann transport (3 atoms, 4 bands, 516 irreducible k-points): 8 s on 4 vCPUs (AMD EPYC).", "BoltzTraP2, band interpolation and search for valleys (3 atoms, 4 bands, 516 irreducible k-points): 5 s on 4 vCPUs (AMD EPYC).", "Together these used 20 vCPU-minutes."]}}